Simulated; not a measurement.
{"formula": "YMnO3", "space_group": "P2_1/c", "property": "electric field gradients and quadrupole couplings", "method": {"name": "r²SCAN+U (U = 1.7 eV on Mn)", "program": "dft", "known_error": "In our tests on 74 crystals, none a known magnet or with a U, 83 quadrupole couplings lay typically 10% from the measured ones, but small ones can be far off, and in four salts with nearly degenerate d orbitals Fe's Mössbauer splittings were mostly 1.6 to 3 times too large."}, "notes": ["The gradients are for atoms at rest. Vzz is the tensor's principal value of largest size. A coupling is the size of eQVzz/h, for the isotope's tabulated quadrupole moment Q (Stone, IAEA, INDC(NDS)-0833, 2021). A site's number counts its element's sites in the structure's order.", "The gradients are those of the magnetic state, whose order, uneven filling of the orbitals or slight distortion can give a site a gradient or an asymmetry that the structure's symmetry forbids. Where it makes a site's atoms differ, the largest is given. An NQR line leaves out the hyperfine field of that order, which would split it.", "The remaining notes are on the crystal's structure and ground state.", "In our tests on oxides, the gap in r²SCAN with a U missed measured ones by 0.5 eV on average, and was about as often too wide as too narrow.", "r²SCAN+U can choose the wrong magnetic order, or give one to a crystal that really has none."], "caution": "The crystal's structure or ground state is in some doubt; see the notes after the results.", "values": {"sites": {"Y": {"Vzz_1e21_V_per_m2": -6.26, "asymmetry": 0.57}, "Mn": {"Vzz_1e21_V_per_m2": -1.8, "asymmetry": 0.65, "Vzz_axis": "at 31° to its shortest bond (to O)", "isotope": "55Mn", "quadrupole_coupling_size_MHz": 14.4, "highest_NQR_line_MHz": 4.02}, "O1": {"Vzz_1e21_V_per_m2": 5.0, "asymmetry": 0.04, "isotope": "17O", "quadrupole_coupling_size_MHz": 3.09, "highest_NQR_line_MHz": 0.928}, "O2": {"Vzz_1e21_V_per_m2": 5.17, "asymmetry": 0.63, "isotope": "17O", "quadrupole_coupling_size_MHz": 3.2, "highest_NQR_line_MHz": 0.901}, "O3": {"Vzz_1e21_V_per_m2": 5.28, "asymmetry": 0.77, "isotope": "17O", "quadrupole_coupling_size_MHz": 3.27, "highest_NQR_line_MHz": 0.899}}}, "structure": {"cell": {"a": 5.607, "b": 6.613, "c": 6.83, "beta": 91.38}, "sites": [["Y", "4e", 0.153, 0.1563, 0.331], ["Mn", "4e", 0.388, 0.6989, 0.4319], ["O", "4e", 0.0846, 0.6698, 0.879], ["O", "4e", 0.2923, 0.0984, 0.0247], ["O", "4e", 0.4327, 0.6353, 0.1616]], "relaxed_in": "r²SCAN+U (U = 1.7 eV on Mn)", "starting_structure": "a calculated one from the Alexandria database"}, "ground_state": {"method": "r²SCAN+U", "program": "dft", "energy_above_hull_meV_per_atom": 88, "magnetic_order": "antiferromagnetic"}, "notes_on_the_results": {"notes": ["By Löwdin's projections, Mn's d orbitals hold 5.06 electrons, and dxy + dx²−y² − (dxz + dyz)/2 − dz² is +0.09, with z along the axis of Vzz. These counts move charge from anions to cations, so they compare only between sites with like neighbours, and to about 0.03 electron. A positive imbalance makes Vzz more positive, but uneven p orbitals, which aren't counted, often outweigh it.", "The remaining notes are on the crystal's structure and ground state.", "The crystal lies 88 meV per atom above another structure of this formula, a measured one (COD 2011820) in space group P6_3cm.", "The electrons with a U may settle in several states, and this is the lowest that a search found in this cell."]}, "run_times": {"this_property": ["r²SCAN+U single point with electric field gradients (40 atoms, 72 k-points, spin-polarised): 47 s on 16 vCPUs (Intel Xeon).", "r²SCAN+U single point (40 atoms, 72 k-points, spin-polarised): 85 s on 16 vCPUs (Intel Xeon).", "Together these used 35 vCPU-minutes."]}}